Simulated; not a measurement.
{"material": "amorphous SiO₂/largely crystalline HfO₂ with an oxide layer of 50% Cs and 50% Gd", "family": "dipole layers between amorphous silica and largely crystalline hafnia", "design": {"dopant": "Gd", "codopant": "Cs", "share": 50}, "added_cations_1e14_per_cm2": {"Cs": 3.63, "Gd": 3.63}, "method": "Learned potentials made this structure. NEP89 quenched the two films, and PET-MAD relaxed them, and then, with every mass set to 25 u, melted the middle of the stack at 5000 K, held it at 3200 K for 4.5 ps, cooled it to 1400 K in 9 ps and then to 100 K, and relaxed it. r²SCAN in VASP at 420 eV (PAW, Γ point, dipole correction) then relaxed it for up to 12 steps, towards 0.12 eV/Å. Atoms tagged 0 stayed where the potentials put them, and those tagged 2 moved as one body. A threshold shift is the vacuum step of a blank, which is the same stack with a layer of HfO₂, less this stack's. The learned potential is poor for open 4f shells, so it melted Y in place of Gd, and only the DFT relaxation tells the two apart. There Gd is trivalent, with its 4f electrons held in the core, so their levels are left out of the gap. Our DFT code has no PAW file of Eu, Gd or Yb with 4f in the core, so VASP calculated these cells. The undoped ones are our DFT code's.", "check_against_measurements": "This method missed its check: for six elements, differences between mean shifts were 0.32 V off, where 0.25 was allowed and predicting no change gives 0.44. That supports a large change's direction, and not its size. The other quantities are unchecked. No measured shift was compared for Cs. Measured with Gd alone, in other stacks: about −0.35 V from a cap of unknown dose, though +0.11 V without the gate's silicon overlayer (Caraveo-Frescas et al., Applied Physics Letters, 2012).", "limits": "There is no silicon channel, gate metal or fixed charge, and the layer was put at the interface by hand. The potentials have no explicit long-range electrostatics. PET-MAD's energies favour large dipoles more than r²SCAN's do, so it probably exaggerates differences between layers. The slab's free faces can set its gap. The melt's height is fixed by an assumed volume for each oxide, which the added thickness mostly repeats.", "note": "This is one small glass. Its step scatters from glass to glass by 0.6 to 1.2 V, depending on the layer, so only the mean of many is a prediction. A state's shares are of its weight inside VASP's PAW spheres, and another division would give other shares.", "zero_of_the_shifts": "The blank only adds HfO₂ to HfO₂, which should shift nothing, yet its vacuum step lies 0.26 ± 0.05 V from that of the stack with no layer, for an unknown cause. So the zero of these shifts is unsure by about that much, and those from the blank were mostly more negative than the measured ones.", "threshold_shift_of_all_cells_V": {"mean": -1.103, "standard_error": 0.09, "cells": 126, "mean_from_the_stack_with_no_layer": -0.842}, "r2SCAN": {"vacuum_step_hafnia_less_silica_eV": 0.611, "slab_gap_eV": 3.176, "highest_filled_state_shares": {"O": 0.89, "Si": 0.0, "Hf": 0.1, "Gd": 0.01, "Cs": 0.0}, "lowest_empty_state_shares": {"O": 0.58, "Si": 0.34, "Hf": 0.0, "Gd": 0.03, "Cs": 0.05}, "threshold_shift_V": -1.359, "largest_force_left_eV_per_angstrom": 0.165, "dopants": {"Cs": {"effective_coordination_number": 6.61, "oxygen_bond_angstrom": 3.206, "share_of_its_oxygens_on_Si": 0.5, "share_of_its_oxygens_on_Hf": 0.46}, "Gd": {"effective_coordination_number": 4.86, "oxygen_bond_angstrom": 2.24, "share_of_its_oxygens_on_Si": 0.07, "share_of_its_oxygens_on_Hf": 0.87}}, "Si_O_Si_bridges": 48, "oxygens_on_one_Si": 1, "O_O_bonds": 0}, "structure_from_the_learned_potentials": {"cell_angstrom": [10.5, 10.5, 30.0], "elements": "O Si Si O Si Si O O O O O O O O Si Si O Si O O Si O Si O O O O O O O O O Si Si Si Si O Si O O O O O O O O O Si Si Si O O Si O Si Si Si O O Si O Si O O O O O O O O Si O O O O Hf O Hf Hf O O Hf O O Hf O O O O O O O O O Hf O O O O Hf Hf O Hf Hf Hf O O Hf O Hf O O Hf Hf Hf O Hf O Hf Hf O Hf O O O O O O O O O O O O Hf O O Hf O O Hf Hf O O O Gd O O O Cs O Gd Cs O Gd Gd O Cs Cs O", "tags": "0011110101001001111010101000011110000011100111111000010001011110000010012121122121112112222211121212122112222122222112121111111221211112222112121111111111111111", "positions_angstrom": [[3.792, 8.636, 7.692], [7.759, 6.128, 5.959], [9.685, 1.28, 9.512], [5.593, 9.331, 12.296], [0.002, 8.777, 8.981], [2.14, 9.431, 11.055], [2.529, 9.743, 5.763], [4.113, 5.246, 9.903], [0.84, 8.974, 7.566], [9.67, 7.359, 9.049], [9.82, 1.981, 8.095], [0.315, 0.647, 6.075], [1.086, 8.57, 10.19], [5.934, 2.507, 5.669], [5.158, 8.145, 8.434], [5.959, 0.387, 11.823], [9.977, 1.576, 12.775], [3.197, 1.125, 9.101], [4.65, 1.346, 12.149], [5.305, 6.587, 8.051], [0.844, 1.337, 11.986], [7.894, 6.068, 7.57], [5.052, 5.154, 11.254], [7.062, 10.428, 5.623], [6.312, 2.984, 9.813], [6.581, 5.103, 5.511], [7.075, 1.338, 7.821], [5.059, 8.904, 5.386], [7.426, 7.683, 5.55], [5.092, 8.272, 10.013], [3.127, 8.404, 11.826], [6.189, 0.38, 10.221], [7.68, 3.683, 10.526], [0.003, 4.905, 6.098], [1.467, 10.311, 6.848], [2.9, 5.617, 5.892], [6.392, 8.9, 7.691], [5.436, 4.038, 5.976], [4.222, 3.966, 12.05], [4.931, 6.611, 12.056], [8.515, 2.099, 10.214], [0.161, 3.307, 5.945], [8.515, 2.015, 5.772], [6.618, 5.007, 11.037], [1.377, 10.307, 12.191], [0.557, 1.54, 10.396], [3.161, 2.425, 10.118], [8.395, 2.075, 12.947], [6.103, 1.546, 9.079], [7.073, 1.446, 6.202], [10.377, 5.223, 7.697], [4.625, 1.343, 8.4], [3.629, 8.592, 6.056], [8.749, 4.775, 9.713], [6.535, 8.962, 6.052], [9.963, 1.967, 6.475], [4.356, 5.309, 8.316], [2.103, 2.319, 12.426], [9.2, 5.596, 5.377], [3.587, 2.497, 11.705], [3.07, 10.352, 10.11], [4.713, 8.156, 11.567], [9.622, 10.125, 9.311], [1.372, 5.433, 5.424], [4.016, 4.548, 5.305], [2.956, 5.472, 7.518], [5.168, 4.098, 7.592], [2.117, 0.875, 7.922], [8.266, 2.398, 14.48], [3.246, 7.139, 5.484], [9.157, 5.873, 8.55], [7.297, 0.902, 12.554], [4.304, 7.474, 24.695], [2.08, 3.829, 18.752], [0.806, 10.288, 24.65], [5.926, 10.453, 20.611], [4.274, 9.062, 21.104], [0.806, 3.668, 23.16], [4.306, 8.92, 23.173], [2.188, 0.869, 18.572], [6.058, 5.083, 22.678], [2.664, 4.97, 20.427], [9.361, 6.718, 19.316], [2.578, 8.757, 19.116], [4.305, 3.668, 23.162], [0.882, 1.125, 20.723], [9.36, 1.441, 19.293], [6.058, 10.333, 22.688], [0.805, 5.034, 24.635], [7.803, 10.288, 24.649], [7.808, 5.035, 24.635], [2.556, 5.082, 22.679], [7.851, 4.323, 20.919], [8.558, 7.822, 16.675], [2.584, 0.005, 20.396], [7.803, 2.23, 24.691], [7.789, 5.121, 16.652], [7.803, 7.475, 24.694], [7.057, 1.51, 20.319], [6.055, 6.33, 24.265], [6.782, 8.44, 17.422], [4.304, 2.228, 24.693], [0.806, 8.922, 23.175], [0.83, 2.232, 18.941], [9.602, 10.406, 20.608], [2.556, 2.553, 22.878], [9.556, 7.807, 22.883], [7.806, 8.921, 23.174], [9.554, 10.334, 22.693], [5.862, 5.132, 20.562], [6.055, 7.807, 22.882], [2.555, 10.334, 22.691], [9.555, 6.329, 24.265], [9.554, 1.086, 24.274], [2.555, 6.33, 24.265], [0.697, 9.095, 21.041], [9.826, 5.159, 20.542], [0.806, 2.23, 24.69], [9.404, 6.196, 17.32], [6.055, 1.083, 24.272], [3.409, 6.063, 18.646], [0.681, 7.928, 19.281], [0.046, 5.018, 16.096], [4.261, 1.02, 20.379], [0.868, 7.078, 17.468], [4.253, 6.385, 21.0], [9.853, 9.436, 18.806], [9.554, 2.555, 22.879], [4.31, 10.286, 24.647], [5.428, 7.484, 16.452], [4.306, 5.034, 24.635], [1.093, 6.335, 20.486], [9.581, 4.09, 18.803], [7.832, 9.406, 21.043], [4.334, 7.719, 19.539], [9.556, 5.082, 22.678], [6.054, 2.554, 22.879], [7.804, 3.669, 23.16], [2.556, 7.808, 22.883], [4.307, 3.876, 21.022], [7.801, 2.917, 19.196], [2.555, 1.085, 24.273], [5.654, 9.289, 18.932], [0.806, 7.474, 24.694], [6.062, 3.965, 18.915], [9.004, 0.38, 17.29], [8.134, 3.472, 12.125], [6.12, 6.656, 19.12], [0.828, 3.85, 21.006], [4.717, 1.697, 17.317], [0.09, 1.903, 16.989], [5.577, 5.377, 17.205], [2.719, 9.136, 16.104], [3.938, 4.608, 16.141], [9.137, 3.362, 16.127], [2.128, 5.15, 17.023], [7.741, 2.219, 17.366], [1.196, 5.032, 10.681], [7.502, 6.506, 13.872], [7.086, 10.14, 16.633]]}, "structure_after_r2SCAN": {"cell_angstrom": [10.5, 10.5, 30.0], "elements": "O Si Si O Si Si O O O O O O O O Si Si O Si O O Si O Si O O O O O O O O O Si Si Si Si O Si O O O O O O O O O Si Si Si O O Si O Si Si Si O O Si O Si O O O O O O O O Si O O O O Hf O Hf Hf O O Hf O O Hf O O O O O O O O O Hf O O O O Hf Hf O Hf Hf Hf O O Hf O Hf O O Hf Hf Hf O Hf O Hf Hf O Hf O O O O O O O O O O O O Hf O O Hf O O Hf Hf O O O Gd O O O Cs O Gd Cs O Gd Gd O Cs Cs O", "tags": "0011110101001001111010101000011110000011100111111000010001011110000010012121122121112112222211121212122112222122222112121111111221211112222112121111111111111111", "positions_angstrom": [[3.792, 8.636, 7.692], [7.759, 6.128, 5.959], [9.667, 1.293, 9.521], [5.579, 9.364, 12.299], [-0.008, 8.789, 8.982], [2.127, 9.457, 11.067], [2.529, 9.743, 5.763], [4.1, 5.262, 9.902], [0.84, 8.974, 7.566], [9.665, 7.373, 9.023], [9.82, 1.981, 8.095], [0.315, 0.647, 6.075], [1.069, 8.594, 10.198], [5.934, 2.507, 5.669], [5.158, 8.145, 8.434], [5.954, 0.428, 11.851], [9.941, 1.588, 12.791], [3.192, 1.141, 9.107], [4.628, 1.373, 12.138], [5.305, 6.587, 8.051], [0.81, 1.363, 12.006], [7.894, 6.068, 7.57], [5.05, 5.177, 11.258], [7.062, 10.428, 5.623], [6.31, 2.998, 9.797], [6.581, 5.103, 5.511], [7.075, 1.338, 7.821], [5.059, 8.904, 5.386], [7.426, 7.683, 5.55], [5.092, 8.292, 10.007], [3.121, 8.418, 11.806], [6.201, 0.406, 10.245], [7.673, 3.699, 10.542], [0.003, 4.905, 6.098], [1.467, 10.311, 6.848], [2.9, 5.617, 5.892], [6.392, 8.9, 7.691], [5.436, 4.038, 5.976], [4.204, 3.993, 12.049], [4.928, 6.637, 12.048], [8.491, 2.116, 10.192], [0.161, 3.307, 5.945], [8.515, 2.015, 5.772], [6.604, 5.014, 10.996], [1.355, 10.331, 12.191], [0.532, 1.541, 10.407], [3.148, 2.445, 10.109], [8.375, 2.128, 13.044], [6.106, 1.555, 9.089], [7.073, 1.446, 6.202], [10.377, 5.223, 7.697], [4.625, 1.343, 8.4], [3.629, 8.592, 6.056], [8.759, 4.791, 9.721], [6.535, 8.962, 6.052], [9.963, 1.967, 6.475], [4.356, 5.309, 8.316], [2.082, 2.343, 12.418], [9.2, 5.596, 5.377], [3.564, 2.526, 11.702], [3.057, 10.367, 10.11], [4.713, 8.18, 11.564], [9.606, 10.135, 9.296], [1.372, 5.433, 5.424], [4.016, 4.548, 5.305], [2.956, 5.472, 7.518], [5.168, 4.098, 7.592], [2.117, 0.875, 7.922], [8.272, 2.465, 14.573], [3.246, 7.139, 5.484], [9.157, 5.873, 8.55], [7.27, 0.944, 12.624], [3.752, 7.428, 25.357], [1.551, 3.739, 19.449], [0.255, 10.242, 25.312], [5.34, 10.41, 21.283], [3.714, 9.002, 21.785], [0.254, 3.622, 23.822], [3.755, 8.874, 23.835], [1.625, 0.79, 19.258], [5.506, 5.037, 23.34], [2.11, 4.91, 21.114], [8.789, 6.671, 20.055], [1.983, 8.67, 19.845], [3.754, 3.621, 23.824], [0.334, 1.078, 21.396], [8.8, 1.465, 20.016], [5.506, 10.287, 23.35], [0.254, 4.988, 25.297], [7.252, 10.241, 25.312], [7.256, 4.989, 25.297], [2.005, 5.036, 23.341], [7.3, 4.212, 21.57], [7.999, 7.714, 17.497], [2.014, -0.071, 21.111], [7.252, 2.184, 25.353], [7.278, 5.046, 17.196], [7.252, 7.428, 25.356], [6.344, 1.427, 20.626], [5.503, 6.284, 24.927], [6.233, 8.365, 18.233], [3.752, 2.182, 25.355], [0.254, 8.876, 23.837], [0.294, 2.173, 19.627], [9.068, 10.383, 21.301], [2.005, 2.507, 23.54], [9.004, 7.761, 23.546], [7.254, 8.875, 23.836], [9.003, 10.288, 23.356], [5.31, 5.084, 21.23], [5.503, 7.761, 23.544], [2.003, 10.288, 23.353], [9.003, 6.282, 24.927], [9.002, 1.04, 24.936], [2.004, 6.283, 24.927], [0.13, 9.051, 21.73], [9.269, 5.098, 21.235], [0.254, 2.184, 25.352], [8.86, 6.046, 18.056], [5.503, 1.036, 24.934], [2.845, 5.997, 19.343], [0.08, 7.849, 20.014], [-0.496, 4.986, 16.733], [3.656, 0.963, 21.14], [0.268, 7.005, 18.211], [3.708, 6.32, 21.68], [9.315, 9.407, 19.525], [9.003, 2.509, 23.542], [3.758, 10.24, 25.309], [4.974, 7.472, 17.096], [3.755, 4.987, 25.298], [0.537, 6.258, 21.178], [9.026, 4.129, 19.425], [7.273, 9.428, 21.695], [3.745, 7.658, 20.247], [9.005, 5.036, 23.34], [5.502, 2.508, 23.541], [7.253, 3.623, 23.823], [2.005, 7.762, 23.545], [3.775, 3.838, 21.671], [7.254, 2.909, 19.76], [2.004, 1.038, 24.935], [5.006, 9.252, 19.614], [0.254, 7.428, 25.356], [5.545, 3.982, 19.548], [8.465, 0.326, 18.017], [8.114, 3.463, 12.132], [5.556, 6.649, 19.781], [0.265, 3.793, 21.666], [4.179, 1.688, 18.153], [-0.446, 1.88, 17.66], [5.067, 5.327, 17.794], [2.008, 9.312, 17.034], [3.399, 4.557, 16.741], [8.637, 3.288, 16.558], [1.585, 5.072, 17.697], [7.241, 2.228, 17.912], [1.122, 5.261, 11.079], [6.86, 7.227, 14.793], [6.544, 10.035, 17.36]]}, "run_times": ["melt and quench of 2 cells with the learned potential PET-MAD, 64 runs (160 atoms): 2,176 to 5,678 s each on 4 vCPUs (AMD EPYC, Intel Xeon).", "r²SCAN relaxation in VASP, 126 runs (160 atoms): 1,190 to 7,216 s each on 16 vCPUs (AMD EPYC, Intel Xeon).", "HSE06 single point in VASP, 4 runs (160 atoms): 1,273 to 1,780 s each on 16 vCPUs (AMD EPYC, Intel Xeon)."]}